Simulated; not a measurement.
{"formula": "InCrSn2Cl8", "space_group": "P-1", "property": "magnetic ground state among collinear orders", "method": {"name": "r²SCAN+U+rVV10 (U = 1 eV on Cr)", "program": "dft", "known_error": "On oxides and halides with a U in our tests, it told rightly whether a magnet has a net moment or is an antiferromagnet in 158 of 184, missed measured ordered moments by 0.3 μB on average, and gave an order to 10 of 11 that really have none. Its competing phases and elements may have used any of our builds. Put on one zero, their energies agreed within 0.13 meV per atom in nine of ten, but about one magnetic run in fifty ended in another state."}, "notes": ["The moments are spins alone, and a site's is that within a sphere whose radius is about 0.4 of its atom's shortest bond.", "The values with spin–orbit coupling rest on a further run, with no atom moved and the spins started along c. All the others leave it out.", "In our tests on five chlorides and bromides, the gap in r²SCAN with a U was up to 1.5 eV too narrow."], "caution": "Some of these results are doubtful; see the notes after them.", "values": {"magnetic_order": "ferromagnetic", "kind_of_order_is_decided_in_this_method": false, "net_moment_μB_per_formula_unit": 3.0, "magnetisation_T": 0.11, "site_moments_μB": {"Cr": 2.72}, "with_spin_orbit": {"sizes_of_spin_moments_μB": {"Cr": 2.72}, "net_spin_moment_μB_per_formula_unit": 3.0}, "without_it_on_the_same_k_points": {"sizes_of_spin_moments_μB": {"Cr": 2.72}, "net_spin_moment_μB_per_formula_unit": 3.0}, "list_of_orders": [{"order": "spins opposed in none of the Cr–Cr pairs at 6.35 Å, none at 6.50 Å and all at 8.18 Å", "energy_meV_per_magnetic_atom": -0.2}, {"order": "spins opposed in all of the Cr–Cr pairs at 6.35 Å, all at 6.50 Å and all at 8.18 Å", "energy_meV_per_magnetic_atom": -0.2}, {"order": "spins opposed in all of the Cr–Cr pairs at 6.35 Å, all at 6.50 Å and none at 8.18 Å", "energy_meV_per_magnetic_atom": 0.0}, {"order": "parallel spins", "energy_meV_per_magnetic_atom": 0}]}, "structure": {"cell": {"a": 6.346, "b": 6.501, "c": 8.179, "alpha": 89.26, "beta": 70.99, "gamma": 97.8}, "sites": [["In", "1a", 0, 0, 0], ["Cr", "1b", 0, 0, 0.5], ["Sn", "2i", 0.3593, 0.4599, 0.2733], ["Cl", "2i", 0.1013, 0.7115, 0.6142], ["Cl", "2i", 0.21, 0.2179, 0.6351], ["Cl", "2i", 0.2526, 0.5634, 0.0046], ["Cl", "2i", 0.3261, 0.0401, 0.245]], "relaxed_in": "r²SCAN+U+rVV10 (U = 1 eV on Cr)", "starting_structure": "a calculated one from the Alexandria database"}, "ground_state": {"method": "r²SCAN+U+rVV10", "program": "dft", "energy_above_hull_meV_per_atom": 49}, "notes_on_the_results": {"notes": ["By their coarse meshes of k-points, the list's energies can be several meV off.", "The lowest orders that were compared lie within 1 meV per magnetic atom of each other, so in this method the crystal would order only below about 10 K, if at all, unless other pairs of spins couple more strongly.", "The crystal's relaxation moved far from the starting structure.", "The magnetic order is undecided, since the lowest states are too close to rank with confidence. One of them has opposed spins and no net moment, and the values are for another.", "No state is clearly lower than this one, of those found from 13 collinear starts. The list's distances and energies, per Cr, are from rougher runs with fewer k-points, on the structure relaxed from parallel spins. With the full k-points, and relaxed only where that promised a gain, the best other state lies 0.2 meV per Cr lower. That is so slight that parallel spins are shown by convention. The gap depends on the order: in r²SCAN+U+rVV10 and on the same k-points, another state, with opposed spins and no net moment, has a gap that is 0.08 eV wider. In the rougher runs, an opposed order at 0.0 meV per Cr has a gap in r²SCAN+U+rVV10 that is 0.14 eV wider than parallel spins'. The list leaves out further states, from 0.0 up."]}}